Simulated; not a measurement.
{"formula": "NaW2O5(AsO4)", "space_group": "P2_12_12_1", "property": "point defect", "of": {"defect": "O vacancy", "site": ["O", "4a", 0.1048, 0.7521, 0.1965]}, "method": {"name": "DD-RSH-CAM supercell at one k-point, with the atoms held where r²SCAN left them after a search in PBEsol, and corrected for its size", "program": "VASP 6.6.1, with our DFT code for the band gap and the permittivities, and pydefect 0.10.1 for the correction", "known_error": "Seven anion vacancies' levels were 0.2 eV from measured ones on average."}, "notes": ["Charges from +2 to 0 were calculated, in a supercell of 104 atoms whose images lie 9.8 Å apart. There, at one mean-value k-point, away from Γ, VASP relaxed ten defect structures with PBEsol, and then, with r²SCAN, the best at each charge that the defect held. A relaxation stops, often at its first step in the second functional, once it is predicted to gain under 4 meV more in the first or 8 meV in the second, and that gain is counted. One that runs out of steps may have up to 50 meV left. The size correction (after Kumagai and Oba) uses a static permittivity of 14 to 114 by axis. Of three sites it is on the one that is lowest at a charge of +2, by 0.00 and 0.05 eV in PBEsol. Its other charges were started only there, and on another site its levels may differ. Of the nine sites that O has, only three were calculated.", "Only the nearest neighbours are listed, so longer bonds may be left out.", "The remaining notes are on the crystal's structure and ground state.", "The gap in r²SCAN is typically 20 to 30% too narrow, by our tests."], "caution": "Some of these results are doubtful; see the notes after them.", "values": {"host_band_gap_eV": 4.68, "stable_charges": [2, 0], "further_charges_may_be_stable": true, "transition_levels": [{"charges": "+2/0", "above_valence_band_eV": 3.73, "below_conduction_band_eV": 0.96}]}, "structure": {"cell": {"a": 4.91, "b": 8.693, "c": 16.613}, "sites": [["Na", "4a", 0.18, 0.0179, 0.3908], ["W", "4a", 0.1116, 0.1091, 0.6547], ["W", "4a", 0.1389, 0.6178, 0.4567], ["As", "4a", 0.1308, 0.2292, 0.2293], ["O", "4a", 0.0131, 0.2709, 0.1381], ["O", "4a", 0.048, 0.7514, 0.8991], ["O", "4a", 0.1048, 0.649, 0.7457], ["O", "4a", 0.1048, 0.7521, 0.1965], ["O", "4a", 0.1295, 0.4466, 0.8708], ["O", "4a", 0.1356, 0.9726, 0.0822], ["O", "4a", 0.1542, 0.2028, 0.9781], ["O", "4a", 0.2195, 0.4987, 0.0285], ["O", "4a", 0.2206, 0.0453, 0.2437]], "relaxed_in": "r²SCAN", "starting_structure": "a calculated one from the Materials Project"}, "ground_state": {"method": "r²SCAN", "program": "our DFT code", "energy_above_hull_meV_per_atom": 0, "magnetic_order": "none"}, "notes_on_the_results": {"notes": ["VASP then ran DD-RSH-CAM on three of the defect's structures and on the perfect cell, with the atoms held. Those are the states that were stable in r²SCAN or might become so, and the hybrid hasn't tested any other charge. The valence-band top is the perfect cell's highest level, moved by r²SCAN's step from its k-point to the true top, and the gap of 4.7 eV is DD-RSH-CAM's by our DFT code. These values leave out spin–orbit coupling, which narrows the ground state's gap by 0.02 eV. DD-RSH-CAM's share of exact exchange falls from 100% at short range to 25% at long range, which is the inverse of the crystal's electronic permittivity, and is half way between at 0.4 Å. Where a band edge is made of d levels whose shell isn't full, DD-RSH-CAM's gap can be far too wide: by 1 to 3 eV in the monoxides from MnO to NiO (Liu et al., 2020, J. Phys.: Condens. Matter 32, 015502). In our tests it is 0.7 eV too wide in TiO₂, whose shell is empty, and in LiCoO₂, whose cobalt has no moment, it is 6.5 eV where HSE06 gives 4.2.", "As the Fermi level rises through the gap, the defect's charge goes from +2 to 0. (+2/0) lies 3.73 eV above the valence-band top and 0.96 eV below the conduction-band bottom. It takes more than one electron at once (negative U), and there the charge +1 lies 0.87 eV higher by a hydrogen-like estimate. No negative state was found to be stable in the gap.", "Counting from the valence-band top, the study from r²SCAN's energies, in HSE06's gap of 3.2 eV, has (+2/0) at 2.37 eV. That puts (+2/0) 0.85 eV below HSE06's conduction-band bottom.", "At a charge of +2, one As atom nearby moves 1.1 Å away from the site, and then has 4 O at 1.67 to 1.81 Å. At a charge of 0, its nearest As (at first 1.70 Å away) moves about 0.35 Å inwards, and its nearest W (at first 1.97 Å away) moves about 0.1 Å outwards.", "At a charge of 0, DD-RSH-CAM leaves a force of 1.5 eV/Å, net of any in the perfect cell, on an atom, so that state might gain up to some tenths of an eV by relaxing.", "No run was made at a negative charge, since the search stops where PBEsol shows no level of the defect's own for more electrons, so such a state isn't ruled out."]}, "run_times": {"this_property": ["Our DFT code, r²SCAN DFPT permittivity and Born charges with their ground state (52 atoms, 30 k-points, further k-points of its own for the field's response): 5.0 min on 16 vCPUs (Intel Xeon).", "Our DFT code, RPA@r²SCAN dielectric matrix at one q-point with its ground state (52 atoms, 2 k-points, 2,958 empty bands, 100 eV screening cutoff): 2.5 min on 16 vCPUs (AMD EPYC).", "Our DFT code, DD-RSH-CAM single point (52 atoms, 18 k-points): 9.7 min on 32 vCPUs (AMD EPYC).", "Our DFT code, r²SCAN single point (52 atoms, 12 k-points): 44 s on 4 vCPUs (AMD EPYC).", "Our DFT code, HSE06 single point (52 atoms, 18 k-points): 5.4 min on 32 vCPUs (AMD EPYC).", "Our DFT code, r²SCAN single point with band energies (52 atoms, 30 k-points, bands at 4 k-points): 25 s on 16 vCPUs (AMD EPYC).", "Our DFT code, r²SCAN DFPT Γ-point phonons, permittivity and Born charges with their ground state (52 atoms, 30 k-points, further k-points of its own for the field's response): 9.4 min on 16 vCPUs (AMD EPYC).", "pydefect, finite-size charge corrections, 11 runs: 2 to 5 s each on 4 vCPUs, summing to 37 s.", "Its runs, timed or not, include those on the perfect crystal, and the semilocal search for the defect's structures."]}}